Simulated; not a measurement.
{"formula": "C4H4Br2N2", "space_group": "P-1", "property": "Bader charges", "method": {"name": "r²SCAN+rVV10, with Bader's analysis of the density", "program": "our DFT code", "known_error": "In our tests on over 100 crystals, our DFT code's and VASP's mean charges of an element differed by 0.01 e in the median, and by about 0.3 e at most, in perchlorates, where our DFT code's match a calculation with all the electrons."}, "notes": ["Sites are numbered by element in the order of the structure's list, and are given only where an element's atoms differ by 0.05 e or more.", "A Bader charge is not an oxidation state: in a salt it's usually smaller, and in an alloy it also counts how the atoms share the space.", "Our own script averages the atoms' charges, and gives any maximum of the density on a bond between two like atoms of a non-metal or metalloid to those atoms.", "The remaining notes are on the crystal's structure and ground state.", "In a crystal of molecules, the gap in r²SCAN+rVV10 was typically 35 to 45% narrower than by G₀W₀ in our tests."], "values": {"mean_charges_e": {"C": 0.56, "H": 0.09, "N": -1.28, "Br": -0.01}, "charges_of_unlike_sites_e": {"C1": 0.37, "C2": 1.06, "C3": 0.47, "C4": 0.48, "C5": 0.38, "C6": 0.32, "C7": 1.05, "C8": 0.31, "H1": 0.12, "H2": 0.08, "H3": 0.06, "H4": 0.07, "H5": 0.09, "H6": 0.08, "H7": 0.15, "H8": 0.07, "N1": -1.32, "N2": -1.24, "N3": -1.24, "N4": -1.32, "Br1": 0.03, "Br2": -0.05, "Br3": 0.01, "Br4": -0.03}, "mean_basin_volumes_Å3": {"C": 8.8, "H": 6.3, "N": 13.6, "Br": 34.6}}, "structure": {"cell": {"a": 7.321, "b": 7.433, "c": 12.202, "alpha": 73.69, "beta": 80.63, "gamma": 85.58}, "sites": [["C", "2i", 0.0219, 0.254, 0.4563], ["C", "2i", 0.0424, 0.295, 0.6241], ["C", "2i", 0.2026, 0.2742, 0.4662], ["C", "2i", 0.2616, 0.8026, 0.9641], ["C", "2i", 0.2593, 0.977, 0.9822], ["C", "2i", 0.2799, 0.7429, 0.4106], ["C", "2i", 0.3238, -0.0052, 0.7986], ["C", "2i", 0.3159, 0.3019, 0.8466], ["H", "2i", -0.0016, 0.3104, 0.71], ["H", "2i", 0.1907, 0.3656, 0.8836], ["H", "2i", 0.3169, 0.7208, 0.3251], ["H", "2i", 0.3233, 0.8807, 0.4092], ["H", "2i", 0.3477, 0.6347, 0.4728], ["H", "2i", 0.3355, 0.3565, 0.7529], ["H", "2i", 0.3541, 0.0581, 0.7068], ["H", "2i", 0.4341, 0.3354, 0.8806], ["N", "2i", 0.0802, 0.7317, 0.4413], ["N", "2i", 0.2152, 0.2998, 0.5706], ["N", "2i", 0.3018, 0.8141, 0.85], ["N", "2i", 0.2989, 0.1, 0.8744], ["Br", "2i", 0.0842, 0.7721, 0.6662], ["Br", "2i", 0.2145, 0.576, 0.0776], ["Br", "2i", 0.2099, 0.0541, 0.1163], ["Br", "2i", 0.406, 0.2747, 0.3516]], "relaxed_in": "r²SCAN+rVV10", "starting_structure": "a measured one from the Crystallography Open Database"}, "ground_state": {"method": "r²SCAN+rVV10", "program": "our DFT code", "energy_above_hull_meV_per_atom": 331, "magnetic_order": "none"}, "run_times": {"this_property": ["Our DFT code, r²SCAN+rVV10 single point with Bader charges (48 atoms, 75 k-points): 63 s on 16 vCPUs (Intel Xeon)."]}}